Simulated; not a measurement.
{"formula": "CaNiRhP2", "space_group": "I-4m2", "property": "plasma frequency and Fermi velocity", "method": {"name": "r²SCAN", "program": "The DFT code and BoltzTraP2 26.3.1", "known_error": "In our tests on 28 metals, its plasma frequencies missed the measured ones by 13% in the median and were mostly too high, most of all in the magnets Fe and FeSn, at 1.7 and 2.6 times the measured."}, "notes": ["BoltzTraP2 interpolated the bands from 140 irreducible k-points. The sums over the Fermi surface are at 300 K, without spin–orbit coupling. The plasma frequency is Drude's, unscreened. All electrons are taken to have one mean free path λ, which isn't calculated. Correlations that make electrons heavier are left out.", "These are the figures of the magnetic order that is given, and can change much with that order."], "caution": "The crystal's structure or ground state is in some doubt; see the notes after the results.", "structure": {"cell": {"a": 3.942, "c": 9.593}, "sites": [["Ca", "2a", 0, 0, 0], ["Ni", "2c", 0, 0.5, 0.25], ["Rh", "2d", 0, 0.5, 0.75], ["P", "4e", 0, 0, 0.3827]], "relaxed_in": "r²SCAN", "starting_structure": "a calculated one from the Open Quantum Materials Database"}, "values": {"plasma_frequency_eV": 3.48, "rms_fermi_velocity_1e5_m_per_s": 3.7, "resistivity_times_mean_free_path_1e-16_ohm_m2": 17.9, "lowest_plasma_frequency_eV": 2.68, "highest_plasma_frequency_eV": 4.69, "resistivity_times_mean_free_path_along_best_axis_1e-16_ohm_m2": 10.9, "resistivity_times_mean_free_path_along_worst_axis_1e-16_ohm_m2": 26.3}, "ground_state": {"method": "r²SCAN", "program": "dft", "energy_above_hull_meV_per_atom": 58, "magnetic_order": "antiferromagnetic", "kind_of_order_is_decided_in_this_method": false}, "notes_on_the_results": {"notes": ["The plasma frequency is 2.68 eV in the ab plane and 4.69 along c, with a root mean square of 3.48. On their own k-mesh, these sums have 0.50 states per eV and atom at the Fermi level.", "The resistivity times λ is 26.3 × 10⁻¹⁶ Ω m² in the ab plane and 10.9 along c, with a harmonic mean of 17.9.", "The remaining notes are on the crystal's structure and ground state.", "The magnetic order is undecided, since the lowest states are too close to rank with confidence. DFT often gives a metal weak moments that the real one lacks, so this one's may not be real."]}, "run_times": {"this_property": ["r²SCAN single point with band energies, 3 runs (10 atoms, 600 k-points, spin-polarised): from 13 s (bands at 60 k-points) to 45 s (bands at 320 k-points) on 16 vCPUs (AMD EPYC), summing to 83 s.", "BoltzTraP2, band interpolation and Boltzmann transport, 2 runs (10 atoms, 12 bands): 7 s (60 irreducible k-points) and 8 s (140 irreducible k-points) on 4 vCPUs (AMD EPYC).", "Together these used 23 vCPU-minutes."]}}